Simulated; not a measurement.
{"material": "P-3m1 Mg(OH)₂(0001) on monolayer MoS₂", "what": "A dielectric film's permittivity, and the inverse capacitance of its ideal interface, calculated in r²SCAN+rVV10", "check_against_measurements": "The interface capacitance from this method failed its check against measurements, so it is only an ideal, abrupt interface's and shouldn't be taken for a real device's. On six measured capacitors it did worse than guessing, being about 60 m²/F too low for two of amorphous Al₂O₃, for which sapphire stood in, and from 7 too low to 9 too high for the others. The permittivities were far better than guessing, but also missed the bars that were set beforehand: the static one through a few crystals with soft modes, and the electronic one narrowly.", "cell": {"method": "Both lattices are from r²SCAN+rVV10 in VASP, and the channel is strained to fit the film. This is the pair's smallest fit, whose faces needn't be those that would grow. The learned potential PET-MAD, with D3's dispersion, relaxed 32 placings and chose the endings and how the two lie, on a thicker channel that was then cut to one layer. r²SCAN+rVV10 in our DFT code then relaxed the stack to 0.01 eV/Å, within any symmetry that it nearly had, and with the channel's furthest plane of atoms held where that potential left it. The DFT runs have no spin. It wasn't searched for unstable modes, and nothing tests whether the two would react.", "film": {"bulk_lattice_lengths_A": [3.12, 3.12, 4.574], "atoms": 25, "thickness_between_outer_atoms_A": 22.5, "plane_at_the_interface_before_relaxing": "1 H"}, "channel": {"bulk_lattice_lengths_A": [3.175, 3.175, 12.402], "atoms": 3, "thickness_between_outer_atoms_A": 3.1, "plane_at_the_interface_before_relaxing": "1 S", "strain_in_the_plane": "−1.7% and −1.7%"}, "shortest_distance_across": "2.86 Å, from the channel's S to the film's H"}, "definitions": "The permittivity is along the film's normal. For a film of thickness t, 1/C per area is t/(ε ε₀) plus this one interface's inverse capacitance, and a capacitor's other interface adds its own. t counts from where the film would begin if all its atoms had the density of its middle, and each Å by which that plane is moved into the film adds 11.29/ε m²/F. A negative value only means that the film acts thinner than t. The added oxide thickness is the same quantity in Å of SiO₂. The channel's quantum capacitance is left out, and is a further term in series, which can be far larger. Here t counts from 1.90 Å above the channel's highest atom. Our DFT code's own output counts t from the input's dielectric_boundary, midway between the two sides, so it prints another value.", "with_relaxed_ions": {"method": "r²SCAN+rVV10, on 9×9 k-points with 0.026 eV of Fermi–Dirac smearing. A charged sheet over the film draws in 3×10¹² electrons per cm², and the values come from a straight line through the potential's change in the film. The ions relax in its field, at 0 K, with the film free along its normal and in shear but clamped in its plane. Constant forces cancel those that the first relaxation left.", "program": "Our DFT code (PAW, 500 eV)", "known_error": "The permittivity was a median of 4% from measurements at room temperature, on 39 crystals, but four of the five measured above 30 came out 18 to 110% too high. The inverse capacitance failed its check, and in trials on about 40 stacks a thicker film, a tighter relaxation or an electrode's finer k-mesh moved it by up to 0.8 m²/F, but for one that then fell into another structure.", "errors_from_the_lines_bend_and_any_leak_alone": {"permittivity": 0.002, "inverse_capacitance_m2_per_F": 0.02}, "static_permittivity": 4.05, "inverse_interface_capacitance_m2_per_F": 7.5, "added_oxide_thickness_A": 2.6}, "with_frozen_ions": {"method": "r²SCAN+rVV10, on 9×9 k-points with 0.026 eV of Fermi–Dirac smearing. A charged sheet over the film draws in 3×10¹² electrons per cm², and the values come from a straight line through the potential's change in the film. The ions are frozen.", "program": "Our DFT code (PAW, 500 eV)", "known_error": "The permittivity was 5% too high on average, against 36 measured crystals. This inverse capacitance wasn't compared with measurements. A k-mesh twice as fine moved it by up to 0.3 m²/F on ten electrodes. VASP repeated it within 0.5 on five of the six stacks that had a value in both codes.", "errors_from_the_lines_bend_and_any_leak_alone": {"permittivity": 0.0002, "inverse_capacitance_m2_per_F": 0.005}, "electronic_permittivity": 2.55, "inverse_interface_capacitance_m2_per_F": 7.5, "added_oxide_thickness_A": 2.6}, "bulk_crystal": {"method": "The dielectric response of the film's bulk crystal in r²SCAN+rVV10, along the film's normal, at 0 K and in a fixed cell", "program": "our DFT code", "known_error": "Against measurements, the electronic value was 5% too high on average (41 crystals). The static one was a median of 5% off (43), but up to 60% too high where a mode is soft, and over three times too high in rutile.", "pressure_at_this_lattice_GPa": 1.1, "static_permittivity": 4.1, "electronic_permittivity": 2.56}, "structure": {"about": "As relaxed above. The first 25 atoms are the film's.", "cell_in_the_plane_A": [[3.12, 0.0], [-1.56, 2.702]], "symbols": "H O Mg O H H O Mg O H H O Mg O H H O Mg O H H O Mg O H S Mo S", "positions_A": "1.56 0.90 33.84; 1.56 0.90 32.89; -1.56 2.70 31.86; 0.00 1.80 30.82; 0.00 1.80 29.86; 1.56 0.90 29.23; 1.56 0.90 28.27; 0.00 0.00 27.23; 0.00 1.80 26.19; 0.00 1.80 25.23; 1.56 0.90 24.61; 1.56 0.90 23.65; 0.00 0.00 22.61; 0.00 1.80 21.57; 0.00 1.80 20.61; 1.56 0.90 19.99; 1.56 0.90 19.03; 0.00 0.00 17.99; 0.00 1.80 16.95; 0.00 1.80 15.98; 1.56 0.90 15.36; 1.56 0.90 14.40; 1.56 2.70 13.36; 0.00 1.80 12.33; 0.00 1.80 11.37; 1.56 0.90 6.00; 0.00 1.80 7.57; 1.56 0.90 9.15"}, "run_times": ["structure search with the learned potential PET-MAD and D3 (31 atoms): 99 s on 16 vCPUs (AMD EPYC).", "r²SCAN+rVV10 relaxation of the stack in our DFT code (28 atoms): 25 s on 16 vCPUs (AMD EPYC).", "r²SCAN+rVV10 gating of the stack with frozen ions in our DFT code (28 atoms): 30 s on 16 vCPUs (AMD EPYC).", "r²SCAN+rVV10 gating of the stack with relaxed ions in our DFT code (28 atoms): 91 s on 16 vCPUs (AMD EPYC).", "r²SCAN+rVV10 dielectric response of the bulk crystal in our DFT code (5 atoms): 28 s on 16 vCPUs (AMD EPYC)."]}